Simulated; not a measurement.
{"formula": "Fe2N", "space_group": "P-31m", "property": "magnetic ground state among collinear orders", "method": {"name": "r²SCAN", "program": "dft", "known_error": "On metals of V to Ni other than oxides and halides in our tests, it told rightly whether a magnet has a net moment or is an antiferromagnet in 82 of 96, made strong magnets' net moments 14% too large on average, and gave moments to 13 of 22 that have no magnetic order. Its competing phases and elements may have used one too. Put on one zero, their energies agreed within 0.13 meV per atom in nine of ten, but about one magnetic run in fifty ended in another state."}, "notes": ["The moments are spins alone, and a site's is that within a sphere whose radius is about 0.4 of its atom's shortest bond.", "A label such as N1 counts that element's sites, in the structure's order.", "Moments that are too large can reverse the polarisation's sign, as they do in iron.", "In our tests r²SCAN made most magnetic metals' net moments too large, a few by over half. A weak moment can be several times too large, and even a large one may not be real."], "caution": "Some of these results are doubtful; see the notes after them.", "structure": {"cell": {"a": 4.902, "c": 4.362}, "sites": [["Fe", "6k", 0.3426, 0, 0.2384], ["N", "1a", 0, 0, 0], ["N", "2d", "1/3", "2/3", 0.5]], "relaxed_in": "r²SCAN", "starting_structure": "a calculated one from the Materials Project"}, "values": {"magnetic_order": "ferrimagnetic", "kind_of_order_is_decided_in_this_method": false, "net_moment_μB_per_formula_unit": 1.89, "magnetisation_T": 0.73, "site_moments_μB": {"Fe": [2.66, -2.57], "N1": 0.03}, "spin_polarisation_at_fermi_level_percent": -7, "list_of_orders": [{"order": "parallel spins", "energy_meV_per_magnetic_atom": 0}, {"order": "spins opposed in none of the Fe–Fe pairs at 2.57 Å, 1/3 at 2.67 Å, 1/3 at 2.81 Å, none at 2.84 Å, 2/3 at 3.98 Å and 1/3 at 4.03 Å", "energy_meV_per_magnetic_atom": 2.3}, {"order": "spins opposed in none of the Fe–Fe pairs at 2.57 Å, none at 2.67 Å, none at 2.81 Å, all at 2.84 Å, none at 3.98 Å and all at 4.03 Å", "energy_meV_per_magnetic_atom": 9.3}, {"order": "the ground state's order (spins opposed in none of the Fe–Fe pairs at 2.57 Å, 2/3 at 2.67 Å, 2/3 at 2.81 Å, none at 2.84 Å, none at 3.98 Å and 2/3 at 4.03 Å)", "energy_meV_per_magnetic_atom": 19.4}, {"order": "spins opposed in all of the Fe–Fe pairs at 2.57 Å, all at 2.67 Å, none at 2.81 Å, all at 2.84 Å, all at 3.98 Å and all at 4.03 Å", "energy_meV_per_magnetic_atom": 205}]}, "measured": ["Measured on Fe2N (ζ, Pbcn): saturation moment per atom 0.033 μB.", "Measured on Fe2N (ζ, Pbcn): saturation moment per atom 0.033 μB (0 K)."], "ground_state": {"method": "r²SCAN", "program": "dft", "energy_above_hull_meV_per_atom": 108}, "notes_on_the_results": {"notes": ["By their coarse meshes of k-points, the list's energies can be several meV off.", "The polarisation is averaged over about 0.1 eV, and is negative since it favours the minority spin.", "The magnetic order is undecided, since the lowest states are too close to rank with confidence. One of them has opposed spins and no net moment, and the values are for another. Spins are parallel out to 2.59 Å, and opposed in 2/3 of the Fe–Fe pairs at 2.67 Å and in none at 2.75 Å. The pairs that N bridges at over 140° are Fe–N–Fe at 3.95 Å (178 to 180°), 4/9 opposed.", "This is the lowest state found from 12 collinear starts. The list's distances and energies, per Fe, are from rougher runs with fewer k-points, on the structure relaxed from parallel spins. With the two compared states relaxed and with the full k-points, this state lies 15.2 meV per Fe below parallel spins. The list leaves out further states, from +20 up.", "In its magnetic order, a distortion strains the crystal by up to 2.9% and shifts atoms by up to 0.07 Å, which is averaged out in the structure that is given. Before that averaging, 2/3 of Fe has 3 N (2 at 1.99 and 1 at 2.00 Å) and 1/3 has 3 N at 1.94 Å."]}}